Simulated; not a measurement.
{"formula": "PaAsSe", "space_group": "I4/mmm", "property": "magnetic ground state among collinear orders", "method": {"name": "r²SCAN", "program": "dft", "known_error": "On compounds of Ce, Yb and the actinides in our tests, it told rightly whether a magnet has a net moment or is an antiferromagnet in 29 of 41, and gave moments to 30 of 43 that have no magnetic order. Its competing phases and elements may have used any of our builds. Put on one zero, their energies agreed within 0.13 meV per atom in nine of ten, but about one magnetic run in fifty ended in another state."}, "notes": ["The moments are spins alone, and a site's is that within a sphere whose radius is about 0.4 of its atom's shortest bond.", "The values with spin–orbit coupling rest on a further run, with no atom moved and the spins started along c. All the others leave it out.", "Few compounds of Pa have been made, so a missing competing phase is likelier than usual.", "A partly filled 5f shell has several states in r²SCAN, and a calculation can end in one that is up to 0.1 eV per atom above the lowest, with another gap and another ranking of the magnetic orders. In our tests, r²SCAN's volumes for metals with moments on uranium, plutonium or americium ran from 6% too small to 15% too large.", "The fillings of the 5f orbitals in these states weren't compared, so some of the difference between them may not be a coupling of the spins.", "DFT can miss strong correlation in the 5f bands of protactinium, so the real states at the Fermi level may be quite different.", "r²SCAN can give a metal moments that are too large, or that the real one lacks, and can choose the wrong order."], "caution": "Some of these results are doubtful; see the notes after them.", "values": {"magnetic_order": "antiferromagnetic", "kind_of_order_is_decided_in_this_method": true, "net_moment_μB_per_formula_unit": 0.0, "site_moments_μB": {"Pa": [0.77, -0.77]}, "with_spin_orbit": {"sizes_of_spin_moments_μB": {"Pa": 0.57}}, "without_it_on_the_same_k_points": {"sizes_of_spin_moments_μB": {"Pa": 0.76}}, "list_of_orders": [{"order": "the ground state's order (spins opposed in half of the Pa–Pa pairs at 4.08 Å, all at 4.15 Å, half at 4.92 Å and all at 5.76 Å)", "energy_meV_per_magnetic_atom": -24}, {"order": "spins opposed in half of the Pa–Pa pairs at 4.08 Å, none at 4.15 Å, half at 4.92 Å and all at 5.76 Å (0.6 μB on Pa)", "energy_meV_per_magnetic_atom": -14.9}, {"order": "spins opposed in none of the Pa–Pa pairs at 4.08 Å, all at 4.15 Å, none at 4.92 Å and none at 5.76 Å", "energy_meV_per_magnetic_atom": -9.9}, {"order": "spins opposed in none of the Pa–Pa pairs at 4.08 Å, all at 4.15 Å, all at 4.92 Å and none at 5.76 Å", "energy_meV_per_magnetic_atom": -7.4}, {"order": "parallel spins (0.5 μB on Pa)", "energy_meV_per_magnetic_atom": 0}]}, "structure": {"cell": {"a": 4.052, "c": 16.512}, "sites": [["Pa", "4e", 0, 0, 0.1294], ["As", "4c", 0, 0.5, 0], ["Se", "4e", 0, 0, 0.3144]], "relaxed_in": "r²SCAN", "starting_structure": "a calculated one from the Open Quantum Materials Database"}, "ground_state": {"method": "r²SCAN", "program": "dft", "energy_above_hull_meV_per_atom": 33}, "notes_on_the_results": {"notes": ["By their coarse meshes of k-points, the list's energies can be several meV off.", "The moments on protactinium are the spins alone, without the orbital moment, which opposes the spin and is usually as large or larger. The real moments on protactinium, and their order, may be quite different, and in many such metals they vanish.", "Spins are opposed in half of the Pa–Pa pairs at 4.05 Å and in all at 4.27 Å. The spins form (101) layers 1.0 to 2.9 Å apart, two up and two down. The pairs that Se bridges at over 140° are Pa–Se–Pa at 5.73 Å (144°), all opposed.", "This is the lowest state found from nine collinear starts. The list's distances and energies, per Pa, are from rougher runs with fewer k-points, on the structure to which parallel spins first relaxed. With the two compared states relaxed and with the full k-points, this state lies 23 meV per Pa below parallel spins. The list leaves out further states, from −0.6 up.", "Parallel spins gain 19.7 meV per Pa by a distortion that changes the crystal's symmetry, to which an opposed order led, and the comparison allows for that. Much of that gain may come from another filling of the f orbitals, and not from the atoms' moves.", "In its magnetic order, a distortion strains the crystal by up to 0.9%, which is averaged out in the structure that is given.", "Spin–orbit coupling takes the ground state's density of states at the Fermi level from 0.46 to 0.76 per eV per atom. So large a change may come from a sharp peak, and is then unreliable."]}}